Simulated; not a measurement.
{"formula": "HgIn2SnI4", "space_group": "C2/m", "property": "electric field gradients and quadrupole couplings", "method": {"name": "r²SCAN+rVV10", "program": "dft", "known_error": "These runs use's own PAW data, which differ from the ground state's."}, "notes": ["The gradients are for atoms at rest. Vzz is the tensor's principal value of largest size. A coupling is the size of eQVzz/h, for the isotope's tabulated quadrupole moment Q (Stone, IAEA, INDC(NDS)-0833, 2021). A site's number counts its element's sites in the structure's order.", "Spin–orbit coupling is left out, which can move the gradients at and beside Hg, In, Sn and I. In our tests it moved some heavy elements' by next to nothing, and Bi's in Bi₂Se₃ by over half.", "We haven't compared a gradient at Hg with measurement, so the known error doesn't cover it.", "The remaining notes are on the crystal's structure and ground state.", "With spin–orbit coupling a gap in r²SCAN+rVV10 is usually too narrow, so it needn't be nearer the real one than the gap without."], "caution": "Some of these results are doubtful; see the notes after them.", "values": {"sites": {"Hg": {"Vzz_1e21_V_per_m2": 6.54, "asymmetry": 0.81, "Vzz_axis": "at 73° to its shortest bond (to In)", "isotope": "201Hg", "quadrupole_coupling_size_MHz": 61.2, "highest_NQR_line_MHz": 33.8}, "In": {"Vzz_1e21_V_per_m2": 3.65, "asymmetry": 0.35, "isotope": "115In", "quadrupole_coupling_size_MHz": 68.2, "highest_NQR_line_MHz": 11.2}, "Sn": {"Vzz_1e21_V_per_m2": 1.02, "asymmetry": 0.9}, "I1": {"Vzz_1e21_V_per_m2": -23.6, "asymmetry": 0.27, "isotope": "127I", "quadrupole_coupling_size_MHz": 392, "highest_NQR_line_MHz": 116}, "I2": {"Vzz_1e21_V_per_m2": 9.81, "asymmetry": 0.42, "isotope": "127I", "quadrupole_coupling_size_MHz": 163, "highest_NQR_line_MHz": 47.4}}}, "structure": {"cell": {"a": 13.576, "b": 4.653, "c": 9.989, "beta": 112.21}, "sites": [["Hg", "2a", 0, 0, 0], ["In", "4i", 0.336, 0, 0.8246], ["Sn", "2d", 0, 0.5, 0.5], ["I", "4i", 0.1238, 0, 0.4183], ["I", "4i", 0.3376, 0, 0.1763]], "relaxed_in": "r²SCAN+rVV10", "starting_structure": "a calculated one from the Alexandria database"}, "ground_state": {"method": "r²SCAN+rVV10", "program": "dft", "energy_above_hull_meV_per_atom": 22, "magnetic_order": "none"}, "notes_on_the_results": {"notes": ["Where the asymmetry is near 1, Vzz's sign and axis say little.", "The remaining notes are on the crystal's structure and ground state.", "At its size, the gap in r²SCAN+rVV10 is typically 20 to 40% too narrow, by our tests, and can be under half the real one."]}, "run_times": {"this_property": ["r²SCAN+rVV10 single point with electric field gradients (8 atoms, 144 k-points): 40 s on 4 vCPUs (Intel Xeon)."]}}